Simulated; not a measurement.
{"formula": "In2Ge2O7", "space_group": "C2/m", "property": "barrier to an ion's migration", "of": {"ion": "In", "charge": 3, "mechanism": "vacancy", "path": "the easiest"}, "method": {"name": "r²SCAN in a supercell, on paths from nudged elastic bands in the learned potential PET-MAD", "program": "The DFT code, with UPET 0.3.1 and ASE 3.30 for the paths", "known_error": "Ions with a charge of over 2, whose supercells err more, weren't tested against measurements, but plain r²SCAN missed 15 measured barriers of other vacancies by 0.12 eV on average."}, "notes": ["Within one search, any second potential only recalculates the energies, with no atom moved, and its figures aren't given here.", "The remaining notes are on the crystal's structure and ground state.", "The gap in r²SCAN is typically 20 to 30% too narrow, by our tests."], "values": {"barrier_eV": null}, "structure": {"cell": {"a": 6.7, "b": 8.825, "c": 4.944, "beta": 102.47}, "sites": [["In", "4g", 0, 0.3072, 0], ["Ge", "4i", 0.2338, 0, 0.407], ["O", "2c", 0, 0, 0.5], ["O", "4i", 0.4087, 0, 0.7269], ["O", "8j", 0.2399, 0.1654, 0.2116]], "relaxed_in": "r²SCAN", "starting_structure": "a measured one from the Crystallography Open Database"}, "ground_state": {"method": "r²SCAN", "program": "dft", "energy_above_hull_meV_per_atom": 0, "magnetic_order": "none"}, "notes_on_the_results": {"notes": ["No barrier is given, since with the charge of In as a simple ion, the supercell of one of the vacancy's forms has a filled level that is no lower than the bottom of the crystal's conduction band, so the vacancy wouldn't keep that charge in r²SCAN.", "The search ran in the learned potential PET-MAD, in a supercell of 55 atoms that repeats every 8.8 Å, with the crystal's lattice held. The vacancy is made by removing In³⁺, against a uniform background charge. A real vacancy may take a lower charge than that.", "As the potential relaxes it in this supercell, without DFT, the vacancy can rest in several forms. The lowest turned up only along one of the paths, and is on a single site (1 atom of O has moved 1.8 Å). Another, which is 0.06 eV higher, is on a single site (1 atom of O has moved 1.1 Å). In r²SCAN, the form that turned up along a path is the lowest, and the plain vacancy is 0.13 eV higher.", "Energies are counted from the vacancy's lowest form, and the potential's values, in the same supercell, are in brackets. Those come from structures that the potential relaxed and DFT didn't. The hop calculated in r²SCAN is one of 3.50 Å in the ab plane, with its saddle at −5.10 eV (2.15).", "DFT's steps broke off before they had settled the saddle at −5.10 eV, so that energy is only the last step's, and is no result. The potential's own energies, on structures that it relaxed and DFT didn't, give 2.15 eV in this supercell. DFT has no energy for the saddle that limits the path, and each figure that it has comes from a run that broke down, so it is no result.", "The potential's own figures are also in doubt, since the vacancy's forms shift against each other by 0.52 eV between supercells of 55 and 275 atoms."]}, "run_times": {"this_property": ["The learned potential PET-MAD, relaxations and nudged elastic bands for a vacancy's hops (54 atoms, at least 3 paths, minima and saddles relaxed again with 274 atoms): 16 min on 16 vCPUs (AMD EPYC).", "The learned potential PET-MAD, finite-difference Hessian to precondition DFT's steps, 3 runs (54 atoms): 41 to 43 s each on 4 vCPUs (Intel Xeon), summing to 2.1 min.", "r²SCAN single point, 15 runs (54 atoms, 1 k-point, charged cell): 17 to 22 s each on 4 vCPUs (AMD EPYC), summing to 4.8 min.", "Together these used 4.8 vCPU-hours."]}}